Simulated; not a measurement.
{"formula": "Pd6GaAl5", "space_group": "Immm", "property": "electric field gradients and quadrupole couplings", "method": {"name": "r²SCAN", "program": "dft", "known_error": "In our tests on 74 crystals, 83 quadrupole couplings of various elements lay typically 10% from the measured ones, and within 25% four times in five, though small ones can be far off."}, "notes": ["The gradients are for atoms at rest. Vzz is the tensor's principal value of largest size. A coupling is the size of eQVzz/h, for the isotope's tabulated quadrupole moment Q (Stone, IAEA, INDC(NDS)-0833, 2021). A site's number counts its element's sites in the structure's order."], "caution": "Some of these results are doubtful; see the notes after them.", "values": {"sites": {"Pd1": {"Vzz_1e21_V_per_m2": null}, "Pd2": {"Vzz_1e21_V_per_m2": null}, "Ga": {"Vzz_1e21_V_per_m2": null}, "Al1": {"Vzz_1e21_V_per_m2": 0.41, "asymmetry": 0.59, "Vzz_axis": "along b", "isotope": "27Al", "quadrupole_coupling_size_MHz": 1.47, "highest_NQR_line_MHz": 0.416}, "Al2": {"Vzz_1e21_V_per_m2": -0.21, "asymmetry": 0.38, "Vzz_axis": "along b", "isotope": "27Al", "quadrupole_coupling_size_MHz": 0.76, "highest_NQR_line_MHz": 0.222}, "Al3": {"Vzz_1e21_V_per_m2": -0.02}}}, "structure": {"cell": {"a": 4.31, "b": 6.131, "c": 12.934}, "sites": [["Pd", "4g", 0, 0.2518, 0], ["Pd", "8l", 0, 0.2492, 0.3324], ["Ga", "2b", 0, 0.5, 0.5], ["Al", "2c", 0.5, 0.5, 0], ["Al", "4i", 0, 0, 0.1677], ["Al", "4j", 0.5, 0, 0.3337]], "relaxed_in": "r²SCAN", "starting_structure": "a calculated one from the Alexandria database"}, "ground_state": {"method": "r²SCAN", "program": "dft", "energy_above_hull_meV_per_atom": 45, "magnetic_order": "none"}, "notes_on_the_results": {"notes": ["In 10²¹ V/m², Vzz comes out as −0.1 (asymmetry 0.85) at Pd1, +0.33 (asymmetry 0.21) at Pd2 and +0.12 (asymmetry 0.66) at Ga. That isn't given as a value, since it changes much with the k-points.", "At Al1, a coarser mesh of k-points changes the gradient by 6%.", "At Al2, a coarser mesh of k-points changes the gradient by 12%.", "At Al3, a coarser mesh of k-points changes the gradient by 161%.", "By Löwdin's projections, Al1's p orbital along the axis of Vzz holds 0.73 electrons, and the two across it 0.76 each on average; Al2's p orbital along the axis of Vzz holds 0.76 electrons, and the two across it 0.74 each on average; Al3's p orbital along the axis of Vzz holds 0.76 electrons, and the two across it 0.76 each on average. These counts move charge from anions to cations, so they compare only between sites with like neighbours, and to about 0.03 electron. In our tests an imbalance of under 0.2 electron followed the gradient poorly.", "At Al3 the asymmetry comes out as 0.05, with Vzz along c, and 27Al's coupling and highest NQR line as 0.062 and 0.018 MHz. Only Vzz is given as a value, and it shows only that the gradient is near zero, since in a metal so small a one may be mostly the k-mesh's noise.", "Where the asymmetry is near 1, Vzz's sign and axis say little."]}, "run_times": {"this_property": ["r²SCAN single point with electric field gradients, 2 runs (12 atoms): 7 s (540 k-points) and 12 s (1,125 k-points) on 16 vCPUs (AMD EPYC).", "r²SCAN single point (12 atoms, 540 k-points): 13 s on 16 vCPUs (AMD EPYC).", "Together these used 8.5 vCPU-minutes."]}}